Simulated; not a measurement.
{"formula": "Rb2Ca2NpO6", "space_group": "C2/m", "property": "Mössbauer parameters", "of": {"nucleus": "237Np"}, "method": {"name": "r²SCAN", "program": "dft", "known_error": "In our tests its isomer shifts missed 6 measured ones by 6 mm/s on average, of a range of 92."}, "notes": ["The parameters are for atoms at rest. They are calculated with harder PAW data than usual. Velocities are for the γ ray of 59.54 keV. They are calculated without the U, on the structure and in the magnetic order that r²SCAN+U gave. The coupling is eQVzz, for the ground level's tabulated quadrupole moment Q of +3886 mb (Stone, IAEA, INDC(NDS)-0833, 2021).", "The isomer shift is against NpAl₂, from the density at the nucleus by a straight line that is fitted to the measured shifts of 6 sites. So few sites, of which only one is in a metal, make the known error itself unsure. The one of Np(VI) was missed by 16 mm/s when it was left out of the fit. We haven't compared this nucleus's calculated couplings with measured ones.", "Spin–orbit coupling is left out, which can move the gradients at and beside Np. In our tests it moved some heavy elements' by next to nothing, and Bi's in Bi₂Se₃ by over half.", "The gradients are those of the magnetic state, whose order, uneven filling of the orbitals or slight distortion can give a site a gradient or an asymmetry that the structure's symmetry forbids.", "The line was fitted to shifts from −57 to +35 mm/s, so one outside that range may be further off.", "The remaining notes are on the crystal's structure and ground state.", "The ground state's moments on neptunium are the spins alone, without the orbital moments that spin–orbit coupling brings. The real moments on neptunium, and their order, may be quite different, or they may vanish.", "With spin–orbit coupling a gap in r²SCAN+U is usually too narrow, so it needn't be nearer the real one than the gap without.", "r²SCAN+U can choose the wrong magnetic order, or give one to a crystal that really has none."], "caution": "The crystal's structure or ground state is in some doubt; see the notes after the results.", "values": {"sites": {"Np": {"isomer_shift_mm_per_s": -60, "quadrupole_coupling_mm_per_s": null}}}, "structure": {"cell": {"a": 6.012, "b": 10.211, "c": 6.883, "beta": 107.99}, "sites": [["Rb", "4g", 0, 0.1741, 0], ["Ca", "4h", 0, 0.3358, 0.5], ["Np", "2c", 0, 0, 0.5], ["O", "4i", 0.2319, 0, 0.3307], ["O", "8j", 0.2043, 0.1514, 0.668]], "relaxed_in": "r²SCAN+U (U = 1 eV on Np)", "starting_structure": "a calculated one from the Alexandria database"}, "ground_state": {"method": "r²SCAN+U", "program": "dft", "energy_above_hull_meV_per_atom": 34, "magnetic_order": "ferromagnetic", "kind_of_order_is_decided_in_this_method": false}, "notes_on_the_results": {"notes": ["At Np the calculation gives a quadrupole coupling eQVzz of +71.16 mm/s, from Vzz = +36.4 at 60° to its shortest bond (to O) and η = 0.26, with Vzz in 10²¹ V/m².", "No quadrupole coupling is given as a value, since the f shell may be partly filled, and this calculation can't be relied on for which of its orbitals are filled.", "No hyperfine field is given, since at Np it usually comes mostly from the 5f electrons' orbital moment, which needs spin–orbit coupling.", "The remaining notes are on the crystal's structure and ground state.", "The magnetic order is undecided, since the lowest states are too close to rank with confidence.", "The electrons with a U may settle in several states, and this is the lowest that a search found in this cell."]}, "run_times": {"this_property": ["r²SCAN single point (11 atoms, 48 k-points, spin-polarised): 27 s on 4 vCPUs (Intel Xeon).", "r²SCAN single point (11 atoms, 192 k-points, spin-polarised): 19 s on 16 vCPUs (Intel Xeon).", "r²SCAN single point with electric field gradients (11 atoms, 192 k-points, spin-polarised, 800 eV cutoff): 40 s on 16 vCPUs (Intel Xeon).", "Together these used 18 vCPU-minutes."]}}